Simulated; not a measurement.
{"formula": "RbBeCl3", "space_group": "C2/m", "property": "orbital make-up of the electronic states", "method": {"name": "r²SCAN+rVV10, with Löwdin's projections of the states", "program": "our DFT code", "known_error": "In our tests on 61 crystals, our DFT code and VASP agreed within 0.05 eV on a centre and 1 point on a share nine times in ten, but another choice of orbitals often changes a share by 10 to 60% of itself, and typically moves a centre by 0.1 eV, or by 0.3 for an early metal's d and 0.7 for a metal's p."}, "notes": ["Our DFT code projects the states on free atoms' orbitals, made orthogonal by Löwdin's method, and our own script averages over energy, so counts and shares are approximate.", "A shell's centre is the mean energy of the middle 80% of its filled states, over all its element's atoms, and its marks are the means around their 10% and 90% points. Its count includes its share of the bonds, so a formally empty shell has one too.", "Energies are from the valence-band top, and states are counted down to −17 eV. A shell may have gaps between its marks, so its centre is a mean and needn't be a level. Weight in a distant band can pull a mark far out, and the centre too.", "The shares of the highest filled and the lowest empty state are means over any states that are degenerate with them. Those within 0.3 eV can differ, since a flatter band nearby can outweigh that state.", "These states are calculated without spin–orbit coupling, which would split Rb 4p.", "The remaining notes are on the crystal's structure and ground state.", "The gap of a halide in r²SCAN+rVV10 is typically 25 to 35% too narrow, by our tests."], "caution": "Some of these results are doubtful; see the notes after them.", "structure": {"cell": {"a": 10.806, "b": 8.805, "c": 5.244, "beta": 91.04}, "sites": [["Rb", "4i", 0.1772, 0, 0.7249], ["Be", "4g", 0, 0.3435, 0], ["Cl", "4i", 0.3981, 0, 0.2066], ["Cl", "8j", 0.1088, 0.2191, 0.2242]], "relaxed_in": "r²SCAN+rVV10", "starting_structure": "a calculated one from the Open Quantum Materials Database"}, "values": {"filled_shells": {"Rb 4p": {"electrons_per_atom": 6.0, "centre_eV": -8.31, "lower_mark_eV": -8.4, "upper_mark_eV": -8.3}, "Cl 3p": {"electrons_per_atom": 5.5, "centre_eV": -1.29, "lower_mark_eV": -3.3, "upper_mark_eV": -0.2}}, "shares_within_0.3_eV_of_the_valence_band_top_percent": {"Cl 3p": 99, "the rest": 1}, "shares_within_0.3_eV_of_the_conduction_band_bottom_percent": {"Cl 3p": 2, "the rest": 98}, "shares_of_the_highest_filled_state_percent": {"Cl 3p": 100}, "shares_of_the_lowest_empty_state_percent": {"the rest": 100}}, "ground_state": {"method": "r²SCAN+rVV10", "program": "our DFT code", "energy_above_hull_meV_per_atom": 0, "magnetic_order": "none"}, "notes_on_the_results": {"notes": ["The highest energy at which Rb 4p holds most of the states is −8.22 eV, and the next band begins 4.20 eV above that.", "The rest of the states lies in shells that aren't named, such as most elements' outer s, or in no orbital, as between the atoms. At the conduction-band bottom it is so large that the named shells are a poor description. Most metals' empty p shells aren't projected on, so their neighbours' counts and shares take in part of that weight."]}, "run_times": {"this_property": ["Our DFT code, r²SCAN+rVV10 single point with density of states (10 atoms, 80 k-points, 704-point k-mesh for the density of states): 36 s on 16 vCPUs (Intel Xeon)."]}}